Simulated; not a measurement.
{"formula": "NdVO4", "space_group": "I4_1/amd", "property": "the electronic and static permittivities, Born charges and optical vibrations at Γ", "method": {"name": "the dielectric response, starting from the crystal as relaxed in PBE0", "program": "our DFT code", "run_in": "PBE0", "as_run": ["Our DFT code calculated the response to a field and the vibrations at Γ by perturbation theory in PBE0, for the relaxed crystal."], "by_quantity": ["birefringence: PBE0, of the electrons alone, at long wavelengths; in size", "refractive index: PBE0, of the electrons alone, at long wavelengths"], "in_general": "Perturbation theory gives the electronic permittivity and, except in most magnets, the Born charges. Where it can't take the ground state's functional, another stands in. Harmonic vibrations give the ions' part. Against measurements, r²SCAN's electronic permittivity was typically 5% off (HSE06's 2%), at worst 31% high or 66% low, and the top frequency 3%. Across 120 crystals, r²SCAN's static permittivity was typically 4% off below 20, and 21% above. Our DFT code gives the electrons' response and force constants. A repeat uses VASP. Our own scripts take slopes where runs give only forces or Berry phases, impose symmetry and sum rules, find the modes, and apply Gonze and Lee's formulas.", "caveats": ["Our PAW files hold the 4f electrons of Nd in the core, as those of a trivalent ion, so its 4f moments and levels are left out unless a method treats that shell by name."]}, "notes": ["Our DFT code calculated the response to a field and the vibrations at Γ by perturbation theory in PBE0, for the relaxed crystal."], "structure": {"origin_choice": 2, "cell": {"a": 7.357, "c": 6.416}, "sites": [["Nd", "4a", 0, 0.75, 0.125], ["V", "4b", 0, 0.25, 0.375], ["O", "16h", 0, 0.0719, 0.2068]], "relaxed_in": "PBE0", "starting_structure": "a measured one from the Crystallography Open Database"}, "values": {"electronic_permittivity": 3.68, "static_permittivity": 10.7, "refractive_index": 1.919, "birefringence": 0.192, "lowest_optical_vibration_at_Γ_in_cm⁻¹": 98, "highest_vibration_at_Γ_without_the_longitudinal_shift_in_cm⁻¹": 924, "highest_vibration_at_Γ_with_the_longitudinal_shift_in_cm⁻¹": 979}, "notes_on_the_results": {"notes": ["Electronic permittivity ε∞, with the ions held: 3.43 in the plane of a and b and 4.18 along c, with a mean of 3.68. Well below the gap and above the vibrations, the mean gives a refractive index of 1.919, and the birefringence is 0.192, with the higher index for a field along c.", "Born charges in e, as means over directions: Nd +4.43 (principal values +4.13, +4.13 and +5.05), V +3.97 (principal values +3.47, +3.47 and +4.99), O −2.10 (principal values −3.99, −1.53 and −0.79).", "Static permittivity, with the ions free and the cell held: 9.27 in the plane of a and b and 13.6 along c, with a mean of 10.7. Of the 7.03 that the ions add to the mean, 2.63 comes from the vibration at 167 cm⁻¹ (kinetic energy 38% Nd, 36% O and 27% V), 2.56 from that at 224 cm⁻¹ (46% O, 42% Nd and 12% V) and 0.88 from that at 795 cm⁻¹ (66% O and 34% V). The polar vibrations' mean frequency, weighted by what each adds and taken over inverse squares, is 214 cm⁻¹.", "Optical vibrations at Γ, without the longitudinal shift, run from 98 to 924 cm⁻¹, and number 33. The lowest one's kinetic energy is 100% O, and the highest one's 100% O. With the field that a long polar wave brings, the highest frequency in any direction is 979 cm⁻¹, and that vibration's kinetic energy is 65% O and 34% V."]}, "run_times": {"this_calculation": ["Our DFT code, PBE0 DFPT Γ-point phonons with their ground state (12 atoms, 45 k-points): 8.8 min on 16 vCPUs (AMD EPYC).", "Our DFT code, PBE0 single point (12 atoms, 3×3×3 k-mesh): 12 s on 16 vCPUs (AMD EPYC).", "Our DFT code, PBE0 DFPT permittivity and Born charges with their ground state (12 atoms, 3×3×3 k-mesh): 87 s on 16 vCPUs (AMD EPYC).", "Together these used 2.8 vCPU-hours."]}}